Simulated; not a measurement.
{"formula": "Ti6Pd5Ge", "space_group": "Cmmm", "property": "Bader charges", "method": {"name": "r²SCAN, with Bader's analysis of the density", "program": "our DFT code", "known_error": "In our tests on over 100 crystals, our DFT code's and VASP's mean charges of an element differed by 0.01 e in the median, and by about 0.3 e at most, in perchlorates, where our DFT code's match a calculation with all the electrons."}, "notes": ["Sites are numbered by element in the order of the structure's list, and are given only where an element's atoms differ by 0.05 e or more.", "A Bader charge is not an oxidation state: in a salt it's usually smaller, and in an alloy it also counts how the atoms share the space.", "Our own script averages the atoms' charges, and gives any maximum of the density on a bond between two like atoms of a non-metal or metalloid to those atoms.", "Electrons between the atoms, as in an electride, count as an atom's unless the density has a maximum there.", "The remaining notes are on the crystal's structure and ground state.", "r²SCAN can give a metal moments that are too large, or that the real one lacks, and can choose the wrong order."], "caution": "The crystal's structure or ground state is in some doubt; see the notes after the results.", "values": {"mean_charges_e": {"Ti": 1.24, "Pd": -1.28, "Ge": -1.01}, "charges_of_unlike_sites_e": {"Pd1": -1.28, "Pd2": -1.23, "Pd3": -1.34}, "mean_basin_volumes_Å3": {"Ti": 10.9, "Pd": 20.3, "Ge": 19.5}}, "structure": {"cell": {"a": 4.002, "b": 12.113, "c": 7.683}, "sites": [["Ti", "4k", 0, 0, 0.2501], ["Ti", "8n", 0, 0.3338, 0.2505], ["Pd", "2b", 0.5, 0, 0], ["Pd", "4i", 0, 0.1672, 0], ["Pd", "4j", 0, 0.1662, 0.5], ["Ge", "2c", 0.5, 0, 0.5]], "relaxed_in": "r²SCAN", "starting_structure": "a calculated one from the Alexandria database"}, "ground_state": {"method": "r²SCAN", "program": "our DFT code", "energy_above_hull_meV_per_atom": 66, "magnetic_order": "antiferromagnetic", "kind_of_order_is_decided_in_this_method": false}, "notes_on_the_results": {"notes": ["The remaining notes are on the crystal's structure and ground state.", "The magnetic order is undecided, since the lowest states are too close to rank with confidence."]}, "run_times": {"this_property": ["Our DFT code, r²SCAN single point with Bader charges (24 atoms, 300 k-points, spin-polarised): 72 s on 16 vCPUs (AMD EPYC)."]}}